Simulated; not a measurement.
{"material": "amorphous La₀.₉Ba₀.₁O₁.₄₅ on 4H-SiC", "family": "amorphous insulators on GaN and silicon carbide", "design": {"channel": "4H-SiC", "host": "La", "guest": "Ba", "share": 0.1, "nitrogen": 0}, "what": "one periodic stack of amorphous La₀.₉Ba₀.₁O₁.₄₅ and 4H-SiC(0001), with two interfaces", "formula": "Ba3La30C120H24O60Si120", "method": "Quenched from the melt with the learned potential PET-MAD, and partly relaxed in r²SCAN with the channel's inner planes held. The barriers use this stack's line-up, HSE06 edges for the channel, and dielectric-dependent PBE0 edges for the vibrating glass. The channel is two mirrored halves, whose backs are capped with hydrogen and face each other across a gap.", "check_against_measurements": {"summary": "Barriers for holes were compared with 18 photoemission values from three groups, mostly of simple oxides on GaN. A change of insulator within one group's values was 0.63 eV off, against 1.03 eV for predicting no change, but among the metal oxides alone it was hardly better than predicting no change. Barriers for electrons failed the same check (1.6 eV off, no better than no change), and oxynitrides, the interface's own dipole and the other properties are unchecked.", "properties": {"barrier for holes": {"bar": "missed, with an error in a change of 0.63 eV, where 0.5 was allowed and predicting no change gives 1.03", "least_change_taken_as_resolved": "0.65 eV"}}, "failed": {"barrier for electrons": "an error in a change of 1.63 eV, against a bar of 0.50 and 1.60 for predicting no change"}}, "known_limit": "Against 12 measured cases on GaN and SiC, ten of this method's conduction edges were within about 0.8 eV, as often high as low. MgO's was about 3 eV too low, and that of an oxide of Al and Ti 1.5 eV too high. So a change in the barrier for electrons between insulators was no better than predicting none.", "caveats": ["By our own rule, a cell is partly crystallised if its cations' strongest Bragg peak is over half a perfect crystal's. Glassy ones have 0.15 to 0.4 of it, and some lie between.", "The hybrid's gaps of these glasses can miss those of real films by about 2 eV either way. Silica's is 9.9 eV against a measured 8.9 (Afanas'ev and Stesmans, 2000), and MgO's barriers on GaN are 2.3 eV for holes and 0.1 for electrons, against a measured 1.2 and 2.8 (Supardan and colleagues, 2019)."], "caution": "Some of these results are doubtful; see the notes after them.", "quench_ps": 13.8, "partly_crystallised": false, "strongest_bragg_peak_of_the_cations": 0.464, "barriers_ev": {"electrons": 0.138, "holes": 1.666}, "r2scan_gap_at_one_k_point_ev": 1.809, "largest_force_left_ev_angstrom": 0.053, "structure_from_learned_potential": {"lattice_angstrom": [[9.228, 5.328, 0.0], [-9.228, 5.328, 0.0], [0.0, 0.0, 46.27]], "sites_fractional": [["Si", 0.9997, 0.4989, 0.5931], ["Si", 0.1662, 0.8349, 0.5923], ["Si", 0.002, 0.0016, 0.5928], ["Si", 0.1669, 0.3342, 0.5803], ["Si", 0.3263, 0.665, 0.5931], ["Si", 0.3365, 0.1756, 0.5917], ["Si", 0.5003, 0.5023, 0.5938], ["Si", 0.6637, 0.8333, 0.5939], ["Si", 0.4975, 0.0009, 0.5944], ["Si", 0.6681, 0.3325, 0.5927], ["Si", 0.8334, 0.6659, 0.5942], ["Si", 0.8343, 0.1635, 0.5934], ["C", 0.1637, 0.6665, 0.5786], ["C", 0.3336, 0.0043, 0.5794], ["C", 0.1665, 0.1662, 0.5772], ["C", 0.3349, 0.5024, 0.5784], ["C", 0.4961, 0.8326, 0.5801], ["C", 0.5036, 0.3382, 0.5788], ["C", 0.6668, 0.6676, 0.58], ["C", 0.8332, 0.9984, 0.5794], ["C", 0.6675, 0.1648, 0.5796], ["C", 0.834, 0.5003, 0.5794], ["C", 0.9985, 0.8334, 0.5793], ["C", 0.9978, 0.3321, 0.5782], ["Si", 0.166, 0.6672, 0.538], ["Si", 0.334, 0.0008, 0.5383], ["Si", 0.1664, 0.165, 0.5364], ["Si", 0.3353, 0.502, 0.5368], ["Si", 0.4993, 0.8338, 0.5387], ["Si", 0.5015, 0.3345, 0.5381], ["Si", 0.6673, 0.6669, 0.5387], ["Si", 0.8324, 0.9989, 0.5384], ["Si", 0.6662, 0.1656, 0.5385], ["Si", 0.8334, 0.5007, 0.5384], ["Si", 0.9989, 0.8326, 0.5383], ["Si", 0.9979, 0.333, 0.5367], ["C", 0.1667, 0.5, 0.5244], ["C", 0.3333, 0.8333, 0.5244], ["C", 0.1667, 1.0, 0.5244], ["C", 0.3333, 0.3333, 0.5244], ["C", 0.5, 0.6667, 0.5244], ["C", 0.5, 0.1667, 0.5244], ["C", 0.6667, 0.5, 0.5244], ["C", 0.8333, 0.8333, 0.5244], ["C", 0.6667, 1.0, 0.5244], ["C", 0.8333, 0.3333, 0.5244], ["C", 0.0, 0.6667, 0.5244], ["C", 0.0, 0.1667, 0.5244], ["Si", 0.1667, 0.5, 0.4834], ["Si", 0.3333, 0.8333, 0.4834], ["Si", 0.1667, 1.0, 0.4834], ["Si", 0.3333, 0.3333, 0.4834], ["Si", 0.5, 0.6667, 0.4834], ["Si", 0.5, 0.1667, 0.4834], ["Si", 0.6667, 0.5, 0.4834], ["Si", 0.8333, 0.8333, 0.4834], ["Si", 0.6667, 1.0, 0.4834], ["Si", 0.8333, 0.3333, 0.4834], ["Si", 0.0, 0.6667, 0.4834], ["Si", 0.0, 0.1667, 0.4834], ["C", 0.1667, 0.6667, 0.4698], ["C", 0.3333, 0.0, 0.4698], ["C", 0.1667, 0.1667, 0.4698], ["C", 0.3333, 0.5, 0.4698], ["C", 0.5, 0.8333, 0.4698], ["C", 0.5, 0.3333, 0.4698], ["C", 0.6667, 0.6667, 0.4698], ["C", 0.8333, 0.0, 0.4698], ["C", 0.6667, 0.1667, 0.4698], ["C", 0.8333, 0.5, 0.4698], ["C", 0.0, 0.8333, 0.4698], ["C", 0.0, 0.3333, 0.4698], ["Si", 0.1667, 0.6667, 0.429], ["Si", 0.3333, 0.0, 0.429], ["Si", 0.1667, 0.1667, 0.429], ["Si", 0.3333, 0.5, 0.429], ["Si", 0.5, 0.8333, 0.429], ["Si", 0.5, 0.3333, 0.429], ["Si", 0.6667, 0.6667, 0.429], ["Si", 0.8333, 0.0, 0.429], ["Si", 0.6667, 0.1667, 0.429], ["Si", 0.8333, 0.5, 0.429], ["Si", 0.0, 0.8333, 0.429], ["Si", 0.0, 0.3333, 0.429], ["C", 1.0, 0.5, 0.4155], ["C", 0.1667, 0.8333, 0.4155], ["C", 0.0, 0.0, 0.4155], ["C", 0.1667, 0.3333, 0.4155], ["C", 0.3333, 0.6667, 0.4155], ["C", 0.3333, 0.1667, 0.4155], ["C", 0.5, 0.5, 0.4155], ["C", 0.6667, 0.8333, 0.4155], ["C", 0.5, 1.0, 0.4155], ["C", 0.6667, 0.3333, 0.4155], ["C", 0.8333, 0.6667, 0.4155], ["C", 0.8333, 0.1667, 0.4155], ["Si", 1.0, 0.5, 0.3746], ["Si", 0.1667, 0.8333, 0.3746], ["Si", 0.0, 0.0, 0.3746], ["Si", 0.1667, 0.3333, 0.3746], ["Si", 0.3333, 0.6667, 0.3746], ["Si", 0.3333, 0.1667, 0.3746], ["Si", 0.5, 0.5, 0.3746], ["Si", 0.6667, 0.8333, 0.3746], ["Si", 0.5, 1.0, 0.3746], ["Si", 0.6667, 0.3333, 0.3746], ["Si", 0.8333, 0.6667, 0.3746], ["Si", 0.8333, 0.1667, 0.3746], ["C", 0.1667, 0.6667, 0.361], ["C", 0.3333, 0.0, 0.361], ["C", 0.1667, 0.1667, 0.361], ["C", 0.3333, 0.5, 0.361], ["C", 0.5, 0.8333, 0.361], ["C", 0.5, 0.3333, 0.361], ["C", 0.6667, 0.6667, 0.361], ["C", 0.8333, 0.0, 0.361], ["C", 0.6667, 0.1667, 0.361], ["C", 0.8333, 0.5, 0.361], ["C", 0.0, 0.8333, 0.361], ["C", 0.0, 0.3333, 0.361], ["H", 0.1667, 0.6667, 0.3378], ["H", 0.3333, 0.0, 0.3378], ["H", 0.1667, 0.1667, 0.3378], ["H", 0.3333, 0.5, 0.3378], ["H", 0.5, 0.8333, 0.3378], ["H", 0.5, 0.3333, 0.3378], ["H", 0.6667, 0.6667, 0.3378], ["H", 0.8333, 0.0, 0.3378], ["H", 0.6667, 0.1667, 0.3378], ["H", 0.8333, 0.5, 0.3378], ["H", 0.0, 0.8333, 0.3378], ["H", 0.0, 0.3333, 0.3378], ["Si", 0.0058, 0.5055, 0.0001], ["Si", 0.1629, 0.8344, 0.001], ["Si", 0.9962, 0.9982, 0.0005], ["Si", 0.1657, 0.3306, 0.9985], ["Si", 0.3339, 0.6704, 0.9992], ["Si", 0.3359, 0.168, 0.9985], ["Si", 0.5008, 0.4984, 0.9984], ["Si", 0.6677, 0.8319, 0.9994], ["Si", 0.4972, 0.9985, 0.9976], ["Si", 0.6716, 0.3338, 0.9994], ["Si", 0.8334, 0.6654, 0.0053], ["Si", 0.8344, 0.1693, 0.9978], ["C", 0.1692, 0.6703, 0.0142], ["C", 0.3334, 0.001, 0.0129], ["C", 0.1671, 0.1655, 0.0129], ["C", 0.3335, 0.5001, 0.0121], ["C", 0.5015, 0.8345, 0.0128], ["C", 0.5028, 0.3339, 0.0128], ["C", 0.664, 0.6647, 0.014], ["C", 0.8317, 0.0015, 0.0133], ["C", 0.666, 0.1649, 0.0125], ["C", 0.836, 0.499, 0.0144], ["C", 0.9984, 0.8347, 0.0154], ["C", 0.0011, 0.3343, 0.0127], ["Si", 0.1675, 0.6673, 0.0546], ["Si", 0.3339, 0.0006, 0.0539], ["Si", 0.1669, 0.1666, 0.0539], ["Si", 0.3332, 0.4999, 0.0536], ["Si", 0.5003, 0.8339, 0.0538], ["Si", 0.5003, 0.3332, 0.0538], ["Si", 0.6658, 0.6662, 0.0548], ["Si", 0.8328, 0.0008, 0.054], ["Si", 0.6662, 0.1658, 0.0536], ["Si", 0.8337, 0.4996, 0.055], ["Si", 0.9997, 0.8337, 0.0555], ["Si", 0.0002, 0.3332, 0.0538], ["C", 0.1667, 0.5, 0.0679], ["C", 0.3333, 0.8333, 0.0679], ["C", 0.1667, 1.0, 0.0679], ["C", 0.3333, 0.3333, 0.0679], ["C", 0.5, 0.6667, 0.0679], ["C", 0.5, 0.1667, 0.0679], ["C", 0.6667, 0.5, 0.0679], ["C", 0.8333, 0.8333, 0.0679], ["C", 0.6667, 1.0, 0.0679], ["C", 0.8333, 0.3333, 0.0679], ["C", 0.0, 0.6667, 0.0679], ["C", 0.0, 0.1667, 0.0679], ["Si", 0.1667, 0.5, 0.1088], ["Si", 0.3333, 0.8333, 0.1088], ["Si", 0.1667, 1.0, 0.1088], ["Si", 0.3333, 0.3333, 0.1088], ["Si", 0.5, 0.6667, 0.1088], ["Si", 0.5, 0.1667, 0.1088], ["Si", 0.6667, 0.5, 0.1088], ["Si", 0.8333, 0.8333, 0.1088], ["Si", 0.6667, 1.0, 0.1088], ["Si", 0.8333, 0.3333, 0.1088], ["Si", 0.0, 0.6667, 0.1088], ["Si", 0.0, 0.1667, 0.1088], ["C", 0.1667, 0.6667, 0.1225], ["C", 0.3333, 0.0, 0.1225], ["C", 0.1667, 0.1667, 0.1225], ["C", 0.3333, 0.5, 0.1225], ["C", 0.5, 0.8333, 0.1225], ["C", 0.5, 0.3333, 0.1225], ["C", 0.6667, 0.6667, 0.1225], ["C", 0.8333, 0.0, 0.1225], ["C", 0.6667, 0.1667, 0.1225], ["C", 0.8333, 0.5, 0.1225], ["C", 0.0, 0.8333, 0.1225], ["C", 0.0, 0.3333, 0.1225], ["Si", 0.1667, 0.6667, 0.1633], ["Si", 0.3333, 0.0, 0.1633], ["Si", 0.1667, 0.1667, 0.1633], ["Si", 0.3333, 0.5, 0.1633], ["Si", 0.5, 0.8333, 0.1633], ["Si", 0.5, 0.3333, 0.1633], ["Si", 0.6667, 0.6667, 0.1633], ["Si", 0.8333, 0.0, 0.1633], ["Si", 0.6667, 0.1667, 0.1633], ["Si", 0.8333, 0.5, 0.1633], ["Si", 0.0, 0.8333, 0.1633], ["Si", 0.0, 0.3333, 0.1633], ["C", 1.0, 0.5, 0.1767], ["C", 0.1667, 0.8333, 0.1767], ["C", 0.0, 0.0, 0.1767], ["C", 0.1667, 0.3333, 0.1767], ["C", 0.3333, 0.6667, 0.1767], ["C", 0.3333, 0.1667, 0.1767], ["C", 0.5, 0.5, 0.1767], ["C", 0.6667, 0.8333, 0.1767], ["C", 0.5, 1.0, 0.1767], ["C", 0.6667, 0.3333, 0.1767], ["C", 0.8333, 0.6667, 0.1767], ["C", 0.8333, 0.1667, 0.1767], ["Si", 1.0, 0.5, 0.2177], ["Si", 0.1667, 0.8333, 0.2177], ["Si", 0.0, 0.0, 0.2177], ["Si", 0.1667, 0.3333, 0.2177], ["Si", 0.3333, 0.6667, 0.2177], ["Si", 0.3333, 0.1667, 0.2177], ["Si", 0.5, 0.5, 0.2177], ["Si", 0.6667, 0.8333, 0.2177], ["Si", 0.5, 1.0, 0.2177], ["Si", 0.6667, 0.3333, 0.2177], ["Si", 0.8333, 0.6667, 0.2177], ["Si", 0.8333, 0.1667, 0.2177], ["C", 0.1667, 0.6667, 0.2313], ["C", 0.3333, 0.0, 0.2313], ["C", 0.1667, 0.1667, 0.2313], ["C", 0.3333, 0.5, 0.2313], ["C", 0.5, 0.8333, 0.2313], ["C", 0.5, 0.3333, 0.2313], ["C", 0.6667, 0.6667, 0.2313], ["C", 0.8333, 0.0, 0.2313], ["C", 0.6667, 0.1667, 0.2313], ["C", 0.8333, 0.5, 0.2313], ["C", 0.0, 0.8333, 0.2313], ["C", 0.0, 0.3333, 0.2313], ["H", 0.1667, 0.6667, 0.2544], ["H", 0.3333, 0.0, 0.2544], ["H", 0.1667, 0.1667, 0.2544], ["H", 0.3333, 0.5, 0.2544], ["H", 0.5, 0.8333, 0.2544], ["H", 0.5, 0.3333, 0.2544], ["H", 0.6667, 0.6667, 0.2544], ["H", 0.8333, 0.0, 0.2544], ["H", 0.6667, 0.1667, 0.2544], ["H", 0.8333, 0.5, 0.2544], ["H", 0.0, 0.8333, 0.2544], ["H", 0.0, 0.3333, 0.2544], ["O", 0.4136, 0.5718, 0.8447], ["O", 0.3688, 0.1618, 0.8975], ["La", 0.2331, 0.6352, 0.8582], ["O", 0.8351, 0.1754, 0.9624], ["O", 0.3049, 0.1289, 0.7441], ["La", 0.6802, 0.1563, 0.6613], ["O", 0.3307, 0.6786, 0.964], ["O", 0.8844, 0.0133, 0.701], ["O", 0.7133, 0.1786, 0.8962], ["O", 0.6, 0.7754, 0.7775], ["La", 0.0579, 0.9949, 0.7283], ["O", 0.9664, 0.7722, 0.7576], ["O", 0.2048, 0.1812, 0.6892], ["O", 0.4938, 0.0061, 0.63], ["O", 0.7974, 0.5356, 0.9137], ["La", 0.6978, 0.9128, 0.7321], ["La", 0.0272, 0.3044, 0.7877], ["Ba", 0.2917, 0.118, 0.8001], ["La", 0.4582, 0.7214, 0.6658], ["O", 0.215, 0.5688, 0.8039], ["O", 0.5788, 0.9545, 0.6925], ["O", 0.0244, 0.0212, 0.6276], ["O", 0.4873, 0.9885, 0.9623], ["O", 0.4781, 0.8326, 0.8948], ["O", 0.6677, 0.3277, 0.6279], ["O", 0.6399, 0.6668, 0.6906], ["La", 0.7446, 0.4348, 0.8269], ["O", 0.1499, 0.2739, 0.8956], ["O", 0.0014, 0.4819, 0.6277], ["O", 0.9974, 0.4997, 0.7588], ["O", 0.6606, 0.8358, 0.6292], ["La", 0.5483, 0.3488, 0.929], ["Ba", 0.9016, 0.1447, 0.8638], ["O", 0.3439, 0.1771, 0.9631], ["O", 0.1653, 0.3207, 0.9631], ["O", 0.27, 0.761, 0.6918], ["La", 0.3106, 0.5046, 0.9318], ["La", 0.4138, 0.552, 0.7952], ["O", 0.062, 0.8908, 0.8195], ["La", 0.1431, 0.7356, 0.7932], ["La", 0.2072, 0.5849, 0.7288], ["La", 0.8241, 0.5431, 0.7413], ["O", 0.3059, 0.6411, 0.6276], ["O", 0.7322, 0.9169, 0.8343], ["O", 0.0137, 0.5214, 0.9654], ["La", 0.6158, 0.9952, 0.8008], ["La", 0.3699, 0.3478, 0.7165], ["O", 0.7615, 0.6542, 0.8427], ["O", 0.3919, 0.9308, 0.8199], ["La", 0.0499, 0.6553, 0.6625], ["O", 0.5072, 0.4994, 0.963], ["O", 0.0507, 0.8651, 0.6853], ["O", 0.8051, 0.8931, 0.9033], ["O", 0.8434, 0.505, 0.6913], ["O", 0.5069, 0.2189, 0.6871], ["La", 0.3386, 0.3287, 0.8638], ["O", 0.4903, 0.5077, 0.6288], ["O", 0.3278, 0.2012, 0.626], ["La", 0.6654, 0.9833, 0.9314], ["O", 0.1394, 0.8337, 0.9666], ["O", 0.6934, 0.3449, 0.9646], ["O", 0.0071, 0.5982, 0.839], ["O", 0.8347, 0.6618, 0.6301], ["O", 0.1667, 0.8368, 0.6273], ["O", 0.3032, 0.7954, 0.7546], ["O", 0.6157, 0.0592, 0.7525], ["O", 0.8172, 0.2377, 0.8154], ["La", 0.852, 0.8709, 0.6615], ["O", 0.188, 0.2809, 0.8186], ["La", 0.8996, 0.3935, 0.9272], ["La", 0.2743, 0.0371, 0.66], ["O", 0.0611, 0.8678, 0.9139], ["O", 0.4814, 0.4971, 0.9], ["O", 0.8508, 0.1688, 0.6285], ["O", 0.6755, 0.8205, 0.9644], ["La", 0.9984, 0.784, 0.866], ["O", 0.6982, 0.5197, 0.7844], ["O", 0.1491, 0.5659, 0.9062], ["O", 0.2946, 0.4928, 0.6915], ["La", 0.6373, 0.4716, 0.6621], ["O", 0.2692, 0.4218, 0.7542], ["O", 0.9137, 0.038, 0.7669], ["Ba", 0.148, 0.3157, 0.6487], ["La", 0.6216, 0.7303, 0.8718], ["La", 0.8295, 0.8113, 0.7987], ["O", 0.5016, 0.2601, 0.8389], ["La", 0.4642, 0.0469, 0.869], ["O", 0.237, 0.8396, 0.8746], ["La", 0.4191, 0.9959, 0.7244], ["La", 0.8487, 0.7492, 0.9403], ["O", 0.9823, 0.9819, 0.9656], ["La", 0.15, 0.1083, 0.9303], ["La", 0.2517, 0.8069, 0.9287]]}, "structure_after_r2scan": {"lattice_angstrom": [[9.228, 5.328, 0.0], [-9.228, 5.328, 0.0], [0.0, 0.0, 46.27]], "sites_fractional": [["Si", 0.999, 0.4975, 0.5928], ["Si", 0.1648, 0.8323, 0.5923], ["Si", 0.0023, 0.0013, 0.5923], ["Si", 0.1659, 0.3339, 0.5811], ["Si", 0.3257, 0.664, 0.593], ["Si", 0.336, 0.1747, 0.5918], ["Si", 0.4995, 0.5013, 0.5935], ["Si", 0.6629, 0.8319, 0.5938], ["Si", 0.497, 0.0006, 0.5946], ["Si", 0.6673, 0.3319, 0.5931], ["Si", 0.8321, 0.6647, 0.5942], ["Si", 0.8332, 0.1621, 0.594], ["C", 0.1634, 0.6654, 0.5784], ["C", 0.3323, 0.0029, 0.5796], ["C", 0.1667, 0.1669, 0.5771], ["C", 0.3339, 0.5014, 0.5782], ["C", 0.4959, 0.8324, 0.5802], ["C", 0.5029, 0.337, 0.5788], ["C", 0.6661, 0.6668, 0.5798], ["C", 0.8325, 0.9977, 0.5795], ["C", 0.6669, 0.1646, 0.5799], ["C", 0.8331, 0.4994, 0.5794], ["C", 0.998, 0.8323, 0.5793], ["C", 0.9968, 0.3304, 0.5782], ["Si", 0.1659, 0.667, 0.5381], ["Si", 0.3339, 0.0006, 0.5385], ["Si", 0.1665, 0.1654, 0.5363], ["Si", 0.3349, 0.5015, 0.5368], ["Si", 0.4991, 0.8337, 0.5389], ["Si", 0.5016, 0.3343, 0.5382], ["Si", 0.6672, 0.6666, 0.5387], ["Si", 0.8322, 0.9987, 0.5385], ["Si", 0.6663, 0.1654, 0.5388], ["Si", 0.8333, 0.5006, 0.5386], ["Si", 0.9985, 0.8322, 0.5384], ["Si", 0.9979, 0.3325, 0.5368], ["C", 0.1667, 0.5, 0.5244], ["C", 0.3333, 0.8333, 0.5244], ["C", 0.1667, 1.0, 0.5244], ["C", 0.3333, 0.3333, 0.5244], ["C", 0.5, 0.6667, 0.5244], ["C", 0.5, 0.1667, 0.5244], ["C", 0.6667, 0.5, 0.5244], ["C", 0.8333, 0.8333, 0.5244], ["C", 0.6667, 1.0, 0.5244], ["C", 0.8333, 0.3333, 0.5244], ["C", 0.0, 0.6667, 0.5244], ["C", 0.0, 0.1667, 0.5244], ["Si", 0.1667, 0.5, 0.4834], ["Si", 0.3333, 0.8333, 0.4834], ["Si", 0.1667, 1.0, 0.4834], ["Si", 0.3333, 0.3333, 0.4834], ["Si", 0.5, 0.6667, 0.4834], ["Si", 0.5, 0.1667, 0.4834], ["Si", 0.6667, 0.5, 0.4834], ["Si", 0.8333, 0.8333, 0.4834], ["Si", 0.6667, 1.0, 0.4834], ["Si", 0.8333, 0.3333, 0.4834], ["Si", 0.0, 0.6667, 0.4834], ["Si", 0.0, 0.1667, 0.4834], ["C", 0.1667, 0.6667, 0.4698], ["C", 0.3333, 0.0, 0.4698], ["C", 0.1667, 0.1667, 0.4698], ["C", 0.3333, 0.5, 0.4698], ["C", 0.5, 0.8333, 0.4698], ["C", 0.5, 0.3333, 0.4698], ["C", 0.6667, 0.6667, 0.4698], ["C", 0.8333, 0.0, 0.4698], ["C", 0.6667, 0.1667, 0.4698], ["C", 0.8333, 0.5, 0.4698], ["C", 0.0, 0.8333, 0.4698], ["C", 0.0, 0.3333, 0.4698], ["Si", 0.1667, 0.6667, 0.429], ["Si", 0.3333, 0.0, 0.429], ["Si", 0.1667, 0.1667, 0.429], ["Si", 0.3333, 0.5, 0.429], ["Si", 0.5, 0.8333, 0.429], ["Si", 0.5, 0.3333, 0.429], ["Si", 0.6667, 0.6667, 0.429], ["Si", 0.8333, 0.0, 0.429], ["Si", 0.6667, 0.1667, 0.429], ["Si", 0.8333, 0.5, 0.429], ["Si", 0.0, 0.8333, 0.429], ["Si", 0.0, 0.3333, 0.429], ["C", 1.0, 0.5, 0.4155], ["C", 0.1667, 0.8333, 0.4155], ["C", 0.0, 0.0, 0.4155], ["C", 0.1667, 0.3333, 0.4155], ["C", 0.3333, 0.6667, 0.4155], ["C", 0.3333, 0.1667, 0.4155], ["C", 0.5, 0.5, 0.4155], ["C", 0.6667, 0.8333, 0.4155], ["C", 0.5, 1.0, 0.4155], ["C", 0.6667, 0.3333, 0.4155], ["C", 0.8333, 0.6667, 0.4155], ["C", 0.8333, 0.1667, 0.4155], ["Si", 1.0, 0.5, 0.3746], ["Si", 0.1667, 0.8333, 0.3746], ["Si", 0.0, 0.0, 0.3746], ["Si", 0.1667, 0.3333, 0.3746], ["Si", 0.3333, 0.6667, 0.3746], ["Si", 0.3333, 0.1667, 0.3746], ["Si", 0.5, 0.5, 0.3746], ["Si", 0.6667, 0.8333, 0.3746], ["Si", 0.5, 1.0, 0.3746], ["Si", 0.6667, 0.3333, 0.3746], ["Si", 0.8333, 0.6667, 0.3746], ["Si", 0.8333, 0.1667, 0.3746], ["C", 0.1667, 0.6667, 0.361], ["C", 0.3333, 0.0, 0.361], ["C", 0.1667, 0.1667, 0.361], ["C", 0.3333, 0.5, 0.361], ["C", 0.5, 0.8333, 0.361], ["C", 0.5, 0.3333, 0.361], ["C", 0.6667, 0.6667, 0.361], ["C", 0.8333, 0.0, 0.361], ["C", 0.6667, 0.1667, 0.361], ["C", 0.8333, 0.5, 0.361], ["C", 0.0, 0.8333, 0.361], ["C", 0.0, 0.3333, 0.361], ["H", 0.1667, 0.6667, 0.3378], ["H", 0.3333, 0.0, 0.3378], ["H", 0.1667, 0.1667, 0.3378], ["H", 0.3333, 0.5, 0.3378], ["H", 0.5, 0.8333, 0.3378], ["H", 0.5, 0.3333, 0.3378], ["H", 0.6667, 0.6667, 0.3378], ["H", 0.8333, 0.0, 0.3378], ["H", 0.6667, 0.1667, 0.3378], ["H", 0.8333, 0.5, 0.3378], ["H", 0.0, 0.8333, 0.3378], ["H", 0.0, 0.3333, 0.3378], ["Si", 0.0067, 0.5075, 0.9992], ["Si", 0.1677, 0.8371, 0.0008], ["Si", 0.9936, 0.9964, 0.0001], ["Si", 0.1636, 0.3279, 0.9984], ["Si", 0.3346, 0.6675, 0.9989], ["Si", 0.336, 0.1676, 0.9988], ["Si", 0.5014, 0.4961, 0.998], ["Si", 0.6673, 0.8328, 0.0], ["Si", 0.4969, 0.9975, 0.998], ["Si", 0.6695, 0.3314, 0.9997], ["Si", 0.8339, 0.6644, 0.0104], ["Si", 0.8318, 0.1669, 0.9977], ["C", 0.1703, 0.6704, 0.0137], ["C", 0.3347, 0.0019, 0.0135], ["C", 0.1654, 0.1631, 0.0127], ["C", 0.3338, 0.4979, 0.0118], ["C", 0.5005, 0.8325, 0.013], ["C", 0.5028, 0.3334, 0.013], ["C", 0.6654, 0.6642, 0.0138], ["C", 0.8316, 0.0012, 0.0135], ["C", 0.6654, 0.1641, 0.0127], ["C", 0.8358, 0.4983, 0.0143], ["C", 0.9993, 0.8333, 0.0151], ["C", 0.9999, 0.3348, 0.012], ["Si", 0.1682, 0.6672, 0.0542], ["Si", 0.3345, 0.0007, 0.054], ["Si", 0.1663, 0.1662, 0.0537], ["Si", 0.333, 0.499, 0.0533], ["Si", 0.5, 0.8339, 0.0538], ["Si", 0.4997, 0.3325, 0.0538], ["Si", 0.6651, 0.6659, 0.0553], ["Si", 0.8328, 0.0013, 0.054], ["Si", 0.6657, 0.1652, 0.0536], ["Si", 0.8338, 0.4985, 0.0555], ["Si", 0.0008, 0.8343, 0.0558], ["Si", 0.0002, 0.3334, 0.0534], ["C", 0.1667, 0.5, 0.0679], ["C", 0.3333, 0.8333, 0.0679], ["C", 0.1667, 1.0, 0.0679], ["C", 0.3333, 0.3333, 0.0679], ["C", 0.5, 0.6667, 0.0679], ["C", 0.5, 0.1667, 0.0679], ["C", 0.6667, 0.5, 0.0679], ["C", 0.8333, 0.8333, 0.0679], ["C", 0.6667, 1.0, 0.0679], ["C", 0.8333, 0.3333, 0.0679], ["C", 0.0, 0.6667, 0.0679], ["C", 0.0, 0.1667, 0.0679], ["Si", 0.1667, 0.5, 0.1088], ["Si", 0.3333, 0.8333, 0.1088], ["Si", 0.1667, 1.0, 0.1088], ["Si", 0.3333, 0.3333, 0.1088], ["Si", 0.5, 0.6667, 0.1088], ["Si", 0.5, 0.1667, 0.1088], ["Si", 0.6667, 0.5, 0.1088], ["Si", 0.8333, 0.8333, 0.1088], ["Si", 0.6667, 1.0, 0.1088], ["Si", 0.8333, 0.3333, 0.1088], ["Si", 0.0, 0.6667, 0.1088], ["Si", 0.0, 0.1667, 0.1088], ["C", 0.1667, 0.6667, 0.1225], ["C", 0.3333, 0.0, 0.1225], ["C", 0.1667, 0.1667, 0.1225], ["C", 0.3333, 0.5, 0.1225], ["C", 0.5, 0.8333, 0.1225], ["C", 0.5, 0.3333, 0.1225], ["C", 0.6667, 0.6667, 0.1225], ["C", 0.8333, 0.0, 0.1225], ["C", 0.6667, 0.1667, 0.1225], ["C", 0.8333, 0.5, 0.1225], ["C", 0.0, 0.8333, 0.1225], ["C", 0.0, 0.3333, 0.1225], ["Si", 0.1667, 0.6667, 0.1633], ["Si", 0.3333, 0.0, 0.1633], ["Si", 0.1667, 0.1667, 0.1633], ["Si", 0.3333, 0.5, 0.1633], ["Si", 0.5, 0.8333, 0.1633], ["Si", 0.5, 0.3333, 0.1633], ["Si", 0.6667, 0.6667, 0.1633], ["Si", 0.8333, 0.0, 0.1633], ["Si", 0.6667, 0.1667, 0.1633], ["Si", 0.8333, 0.5, 0.1633], ["Si", 0.0, 0.8333, 0.1633], ["Si", 0.0, 0.3333, 0.1633], ["C", 1.0, 0.5, 0.1767], ["C", 0.1667, 0.8333, 0.1767], ["C", 0.0, 0.0, 0.1767], ["C", 0.1667, 0.3333, 0.1767], ["C", 0.3333, 0.6667, 0.1767], ["C", 0.3333, 0.1667, 0.1767], ["C", 0.5, 0.5, 0.1767], ["C", 0.6667, 0.8333, 0.1767], ["C", 0.5, 1.0, 0.1767], ["C", 0.6667, 0.3333, 0.1767], ["C", 0.8333, 0.6667, 0.1767], ["C", 0.8333, 0.1667, 0.1767], ["Si", 1.0, 0.5, 0.2177], ["Si", 0.1667, 0.8333, 0.2177], ["Si", 0.0, 0.0, 0.2177], ["Si", 0.1667, 0.3333, 0.2177], ["Si", 0.3333, 0.6667, 0.2177], ["Si", 0.3333, 0.1667, 0.2177], ["Si", 0.5, 0.5, 0.2177], ["Si", 0.6667, 0.8333, 0.2177], ["Si", 0.5, 1.0, 0.2177], ["Si", 0.6667, 0.3333, 0.2177], ["Si", 0.8333, 0.6667, 0.2177], ["Si", 0.8333, 0.1667, 0.2177], ["C", 0.1667, 0.6667, 0.2313], ["C", 0.3333, 0.0, 0.2313], ["C", 0.1667, 0.1667, 0.2313], ["C", 0.3333, 0.5, 0.2313], ["C", 0.5, 0.8333, 0.2313], ["C", 0.5, 0.3333, 0.2313], ["C", 0.6667, 0.6667, 0.2313], ["C", 0.8333, 0.0, 0.2313], ["C", 0.6667, 0.1667, 0.2313], ["C", 0.8333, 0.5, 0.2313], ["C", 0.0, 0.8333, 0.2313], ["C", 0.0, 0.3333, 0.2313], ["H", 0.1667, 0.6667, 0.2544], ["H", 0.3333, 0.0, 0.2544], ["H", 0.1667, 0.1667, 0.2544], ["H", 0.3333, 0.5, 0.2544], ["H", 0.5, 0.8333, 0.2544], ["H", 0.5, 0.3333, 0.2544], ["H", 0.6667, 0.6667, 0.2544], ["H", 0.8333, 0.0, 0.2544], ["H", 0.6667, 0.1667, 0.2544], ["H", 0.8333, 0.5, 0.2544], ["H", 0.0, 0.8333, 0.2544], ["H", 0.0, 0.3333, 0.2544], ["O", 0.3973, 0.5348, 0.8439], ["O", 0.3628, 0.1336, 0.8982], ["La", 0.2214, 0.606, 0.8578], ["O", 0.8265, 0.1654, 0.9623], ["O", 0.2895, 0.0791, 0.7445], ["La", 0.6787, 0.1561, 0.6627], ["O", 0.331, 0.6682, 0.9635], ["O", 0.8851, 0.0147, 0.7012], ["O", 0.7006, 0.1557, 0.8972], ["O", 0.5928, 0.7444, 0.7761], ["La", 0.0466, 0.9673, 0.7282], ["O", 0.9637, 0.7415, 0.7572], ["O", 0.2012, 0.1583, 0.6899], ["O", 0.4925, 0.0079, 0.6302], ["O", 0.7925, 0.5206, 0.9126], ["La", 0.6927, 0.8902, 0.7307], ["La", 0.0086, 0.2634, 0.7885], ["Ba", 0.2532, 0.0745, 0.8009], ["La", 0.4581, 0.7071, 0.6653], ["O", 0.19, 0.5174, 0.8046], ["O", 0.5666, 0.938, 0.6917], ["O", 0.0297, 0.0234, 0.6269], ["O", 0.4873, 0.9864, 0.9629], ["O", 0.4617, 0.7988, 0.8954], ["O", 0.6649, 0.3276, 0.6284], ["O", 0.6609, 0.6861, 0.6893], ["La", 0.7226, 0.3898, 0.8246], ["O", 0.1405, 0.2382, 0.8962], ["O", 0.9995, 0.4777, 0.6272], ["O", 0.9851, 0.4566, 0.7577], ["O", 0.6592, 0.8319, 0.6291], ["La", 0.5447, 0.3277, 0.9282], ["Ba", 0.8932, 0.1152, 0.8635], ["O", 0.3464, 0.1803, 0.9635], ["O", 0.1585, 0.3138, 0.9632], ["O", 0.2539, 0.7153, 0.6928], ["La", 0.308, 0.4852, 0.9317], ["La", 0.4015, 0.5278, 0.794], ["O", 0.0422, 0.8421, 0.8204], ["La", 0.128, 0.6905, 0.7931], ["La", 0.1967, 0.5323, 0.7277], ["La", 0.8206, 0.5119, 0.7403], ["O", 0.3052, 0.6389, 0.6275], ["O", 0.7193, 0.882, 0.8341], ["O", 0.0115, 0.5314, 0.9644], ["La", 0.5966, 0.9542, 0.8008], ["La", 0.3727, 0.3052, 0.7188], ["O", 0.7384, 0.6112, 0.8416], ["O", 0.3683, 0.8593, 0.8219], ["La", 0.0432, 0.6429, 0.6624], ["O", 0.5157, 0.4994, 0.9627], ["O", 0.0477, 0.849, 0.6849], ["O", 0.7777, 0.8528, 0.9046], ["O", 0.8308, 0.472, 0.6895], ["O", 0.5007, 0.2103, 0.687], ["La", 0.3231, 0.2941, 0.8637], ["O", 0.4875, 0.5057, 0.6286], ["O", 0.3281, 0.1994, 0.6263], ["La", 0.6454, 0.9613, 0.9313], ["O", 0.1521, 0.8505, 0.9666], ["O", 0.6953, 0.3463, 0.9651], ["O", 0.9868, 0.5511, 0.8396], ["O", 0.831, 0.6601, 0.6301], ["O", 0.1635, 0.829, 0.6273], ["O", 0.2975, 0.7367, 0.7551], ["O", 0.5938, 0.0169, 0.7526], ["O", 0.7939, 0.1996, 0.8154], ["La", 0.8566, 0.8772, 0.6604], ["O", 0.1439, 0.2222, 0.8232], ["La", 0.8913, 0.3712, 0.9283], ["La", 0.2783, 0.0297, 0.659], ["O", 0.0365, 0.8367, 0.9142], ["O", 0.4699, 0.4665, 0.8997], ["O", 0.8468, 0.1642, 0.6292], ["O", 0.671, 0.8155, 0.9654], ["La", 0.9685, 0.7273, 0.8675], ["O", 0.6852, 0.4828, 0.782], ["O", 0.1322, 0.5299, 0.9065], ["O", 0.3242, 0.4727, 0.6925], ["La", 0.6336, 0.4717, 0.6619], ["O", 0.2548, 0.3712, 0.7559], ["O", 0.9055, 0.0035, 0.7672], ["Ba", 0.1588, 0.3062, 0.6497], ["La", 0.6057, 0.6972, 0.8709], ["La", 0.8164, 0.7722, 0.7984], ["O", 0.4771, 0.2117, 0.8369], ["La", 0.445, 0.0095, 0.8692], ["O", 0.2172, 0.8068, 0.8763], ["La", 0.3929, 0.939, 0.7249], ["La", 0.8242, 0.7291, 0.9406], ["O", 0.9725, 0.9692, 0.9656], ["La", 0.1486, 0.0781, 0.931], ["La", 0.2213, 0.7655, 0.9294]]}, "definitions": "The barrier for holes is the channel's valence edge less the insulator's, and that for electrons is the insulator's conduction edge less the channel's. By our own rule, the glass's valence edge passes over one filled level for every 20 anions, which in oxides usually puts it 0.2 to 0.7 eV under the highest, and with nitrogen can put it further. Its conduction edge passes over up to as many empty levels that are spread over fewer than ten atoms.", "notes_on_the_results": {"caveats": ["Half or more of this design's stacks partly crystallised, so its mean barriers aren't those of a wholly amorphous insulator."]}, "run_times": ["r²SCAN and HSE06 on the channel's crystal (8 atoms): 8 s on 16 vCPUs (Intel Xeon).", "melt, quench and vibrations of the glass with PET-MAD, 6 runs (93 atoms): 1,016 to 1,353 s each on 4 vCPUs (AMD EPYC).", "r²SCAN relaxation of the glass in the DFT code, 6 runs (93 atoms): 208 to 926 s each on 16 vCPUs (Intel Xeon).", "levels of the glass in the DFT code, once with HSE06 and twice with dielectric-dependent PBE0, 6 runs (93 atoms): 450 to 1,566 s each on 16 vCPUs (Intel Xeon).", "melt and quench of the insulator on the channel with PET-MAD, 10 runs (261 atoms): 1,028 to 2,006 s each on 16 vCPUs (AMD EPYC).", "r²SCAN relaxation of the stack in the DFT code, 10 runs (357 atoms): 230 to 649 s each on 16 vCPUs (Intel Xeon)."]}